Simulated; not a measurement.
{"material": "Cd(0001) on Mo₂N(001) (anti-anatase structure)", "family": "metal films on conducting carbides and nitrides", "design": {"metal": "Cd(0001)", "substrate": "Mo2N(001)"}, "interface": "Cd(0001) on Mo₂N(001) (anti-anatase structure)", "metal_structure": "hcp", "model": "A clean film on a clean face, at 0 K. It is strained to a common cell with at least six of its atoms to a layer, and never to a smaller one or a multiple of that, even where the two lattices match, so it usually meets the face at many different sites. The work of adhesion is the work to part them, or twice the metal's surface energy if that is less. The contact angle follows from it by the Young–Dupré equation.", "method": "r²SCAN+rVV10 with PAW at 450 eV, in the DFT code. The learned potential PET-MAD searched for the face's reconstruction and the film's placing, and DFT relaxed the lowest that it found, with the ceramic's lower half held and the film's outer layers rigid. There is no dipole correction. Each material's crystal and surface energy, and an insulator's band edges, were calculated once beforehand, and aren't among this design's timed runs.", "check_against_measurements": {"summary": "The work of adhesion was compared with published wetting, mostly read at second hand (Samsonov 1980, Xiao 1996, Nicholas 1998, Frage 2002, and others). Nearly all is of liquid drops, whose works were divided by 0.78, the median ratio of the liquids' measured tensions to the calculated surface energies. Only six pairs on these crystals were scored, too few for a verdict. Changes between Ag, Cu, Co and Ni on TiN were 0.89 J/m² off, against 1.68 for predicting none. The one change of substrate was 2.7 J/m² off, against a single doubtful angle for Co on ZrN, so the least change is supported only for a change of metal. On TiN and TiC, Ag, Cu, Co and Sn came out 0.5 to 1.2 J/m² too high. Pairs that reacted in the laboratory or were disputed were left out, though some are allowed here, such as Co on TiC. The angle was not scored, and the height is unchecked. Those six are all on the rock salt structure. Two that were found later, Cu on Mo₂C and Ag on Ti₂SnC, were missed by 0.1 and 0.2 J/m². The second was calculated to wet fully, so its value is just twice silver's surface energy. The other structures are unchecked, as are films of Sb, Bi and compounds.", "properties": {"work of adhesion": {"bar": "missed, with an error in a change of 1.30 J/m² where at most 0.45 was allowed, on 4 independent changes where 8 were needed", "least_change_taken_as_resolved": "1.5 J/m²"}}}, "caution": "Some of these results are doubtful; see the notes after them.", "work_of_adhesion_J_per_m2": 0.92, "work_to_part_J_per_m2": 1.75, "work_to_part_before_sides_relax_J_per_m2": 2.17, "work_to_part_by_PET_MAD_J_per_m2": 1.36, "given_back_as_sides_relax_J_per_m2": {"film": 0.27, "ceramic": 0.16}, "contact_angle_degrees": 0, "metal_surface_energy_J_per_m2": 0.46, "ceramic_surface_energy_mean_of_both_faces_J_per_m2": 2.3, "first_layer_above_highest_ceramic_atom_angstrom": 2.44, "first_layer_to_nearest_ceramic_atom": {"Cd–Mo": {"least_angstrom": 2.86, "mean_angstrom": 3.06, "film_atoms": 12, "film_atoms_near_the_least": 9, "near_means_within_angstrom": 0.35}, "Cd–N": {"least_angstrom": 2.58, "mean_angstrom": 3.14, "film_atoms": 12, "film_atoms_near_the_least": 4, "near_means_within_angstrom": 0.35}}, "in_the_top_angstrom_of_a_cell_of_the_bare_face": "1 N and 2 Mo", "area_angstrom2": 90.2, "film_principal_strains": [0.0117, -0.0265], "angle_as_laid_between_film_shortest_in_plane_bond_and_face_shortest_repeat_degrees": 14.0, "k_mesh": [4, 2, 1], "crystals": ["Mo₂N is indexed in I41/amd, with a = 4.248 Å, c = 7.903 Å, as DFT relaxed it. It started from the Crystallography Open Database's entry 1541975, which PET-MAD relaxed first."], "structure_relaxed_by_PET_MAD": {"cell_angstrom": [[4.248, 4.248, 0.0], [-8.495, 12.743, 0.0], [0.0, 0.0, 32.471]], "elements": ["Mo", "Mo", "Mo", "Mo", "Mo", "N", "N", "N", "N", "N", "Mo", "Mo", "Mo", "Mo", "Mo", "Mo", "Mo", "Mo", "Mo", "Mo", "N", "N", "N", "N", "N", "Mo", "Mo", "Mo", "Mo", "Mo", "Mo", "Mo", "Mo", "Mo", "Mo", "N", "N", "N", "N", "N", "Mo", "Mo", "Mo", "Mo", "Mo", "Mo", "Mo", "Mo", "Mo", "Mo", "N", "N", "N", "N", "N", "Mo", "Mo", "Mo", "Mo", "Mo", "Mo", "Mo", "Mo", "Mo", "Mo", "N", "N", "N", "N", "N", "Mo", "Mo", "Mo", "Mo", "Mo", "Mo", "Mo", "Mo", "Mo", "Mo", "N", "N", "N", "N", "N", "Mo", "Mo", "Mo", "Mo", "Mo", "Cd", "Cd", "Cd", "Cd", "Cd", "Cd", "Cd", "Cd", "Cd", "Cd", "Cd", "Cd", "Cd", "Cd", "Cd", "Cd", "Cd", "Cd", "Cd", "Cd", "Cd", "Cd", "Cd", "Cd", "Cd", "Cd", "Cd", "Cd", "Cd", "Cd", "Cd", "Cd", "Cd", "Cd", "Cd", "Cd", "Cd", "Cd", "Cd", "Cd", "Cd", "Cd", "Cd", "Cd", "Cd", "Cd", "Cd", "Cd"], "positions_angstrom": [[-4.236, 8.496, 5.77], [-4.236, 12.744, 5.77], [-8.483, 12.744, 5.77], [0.012, 4.249, 5.77], [0.012, 8.496, 5.77], [-4.248, 10.618, 5.5], [-4.248, 14.866, 5.5], [-0.001, 2.123, 5.5], [-0.001, 6.371, 5.5], [-0.001, 10.618, 5.5], [-2.124, 10.621, 5.861], [-6.372, 10.621, 5.861], [2.124, 2.125, 5.861], [2.124, 6.373, 5.861], [-2.124, 6.373, 5.861], [-2.12, 8.494, 7.546], [-2.12, 12.741, 7.546], [-6.368, 12.741, 7.546], [2.127, 4.246, 7.546], [-2.12, 4.246, 7.546], [-4.248, 8.495, 7.765], [-4.248, 12.742, 7.765], [4.247, 4.247, 7.765], [-0.001, 4.247, 7.765], [-0.001, 8.495, 7.765], [-4.254, 10.619, 7.66], [-4.254, 14.867, 7.66], [-0.006, 2.124, 7.66], [-0.006, 6.371, 7.66], [-0.006, 10.619, 7.66], [-2.124, 10.619, 9.612], [-6.372, 10.619, 9.612], [2.124, 2.124, 9.612], [2.124, 6.372, 9.612], [-2.124, 6.372, 9.612], [-2.124, 8.496, 9.722], [-2.124, 12.743, 9.722], [-6.372, 12.743, 9.722], [2.124, 4.248, 9.722], [-2.124, 4.248, 9.722], [-4.248, 8.496, 9.832], [-4.248, 12.743, 9.832], [0.0, 0.0, 9.832], [-0.0, 4.248, 9.832], [-0.0, 8.496, 9.832], [-4.254, 10.634, 11.487], [-4.255, 14.849, 11.506], [-0.001, 2.125, 11.512], [0.002, 6.379, 11.488], [-4.249, 6.365, 11.472], [-2.134, 10.616, 11.694], [-6.385, 10.623, 11.709], [2.113, 2.122, 11.739], [2.121, 6.359, 11.726], [-2.128, 6.36, 11.693], [-2.129, 8.492, 11.773], [-2.149, 12.751, 11.773], [-6.362, 12.758, 11.779], [2.115, 4.245, 11.787], [-2.137, 4.234, 11.771], [-4.263, 8.494, 13.696], [-4.259, 12.745, 13.693], [4.226, 4.246, 13.781], [0.013, 4.25, 13.761], [-0.003, 8.493, 13.661], [-4.26, 10.611, 13.549], [-4.266, 14.874, 13.588], [-0.005, 2.122, 13.613], [-0.004, 6.36, 13.554], [-4.254, 6.369, 13.525], [-2.127, 10.616, 13.815], [-6.374, 10.636, 13.843], [2.119, 2.174, 13.894], [2.106, 6.372, 13.873], [-2.146, 6.38, 13.826], [-2.125, 8.514, 15.56], [-2.126, 12.722, 15.633], [-6.378, 12.676, 15.654], [2.105, 4.288, 15.668], [-2.155, 4.32, 15.598], [-4.225, 8.488, 15.757], [-4.255, 12.752, 15.735], [-8.529, 12.79, 15.855], [-0.023, 4.257, 15.848], [-0.017, 8.509, 15.717], [-4.228, 10.614, 15.603], [-4.183, 14.908, 15.655], [-0.037, 2.155, 15.667], [-0.077, 6.38, 15.615], [-0.072, 10.635, 15.59], [-2.275, 21.342, 19.139], [-4.361, 19.252, 19.186], [-1.978, 18.96, 17.671], [-3.794, 16.576, 18.428], [-1.924, 14.717, 17.766], [2.081, 14.8, 17.754], [-4.116, 12.744, 18.293], [-0.072, 12.595, 18.247], [2.854, 11.942, 18.315], [0.75, 9.754, 18.35], [-4.964, 21.927, 18.336], [-6.731, 19.48, 17.734], [-4.023, 20.964, 21.562], [-6.156, 18.832, 21.558], [-3.236, 17.932, 21.534], [-1.113, 20.068, 21.513], [-2.594, 15.146, 20.85], [0.241, 14.585, 20.443], [-0.446, 17.265, 21.276], [-1.859, 12.407, 21.372], [0.95, 11.795, 21.264], [3.066, 13.89, 20.857], [-6.86, 21.667, 21.224], [-4.726, 23.799, 21.179], [-2.381, 21.34, 24.185], [-4.505, 19.216, 24.185], [-1.673, 18.508, 24.185], [-3.797, 16.384, 24.185], [-0.965, 15.676, 24.185], [1.867, 14.968, 24.185], [-3.089, 13.552, 24.185], [-0.257, 12.844, 24.185], [2.575, 12.136, 24.185], [0.451, 10.012, 24.185], [-5.213, 22.048, 24.185], [-7.336, 19.924, 24.185], [-4.033, 20.868, 26.971], [-6.156, 18.744, 26.971], [-3.325, 18.036, 26.971], [-1.201, 20.16, 26.971], [-2.617, 15.204, 26.971], [0.215, 14.496, 26.971], [-0.493, 17.328, 26.971], [-1.909, 12.372, 26.971], [0.923, 11.664, 26.971], [3.047, 13.788, 26.971], [-6.864, 21.576, 26.971], [-4.741, 23.7, 26.971]]}, "structure_relaxed_by_DFT": {"cell_angstrom": [[4.248, 4.248, 0.0], [-8.495, 12.743, 0.0], [0.0, 0.0, 32.471]], "elements": ["Mo", "Mo", "Mo", "Mo", "Mo", "N", "N", "N", "N", "N", "Mo", "Mo", "Mo", "Mo", "Mo", "Mo", "Mo", "Mo", "Mo", "Mo", "N", "N", "N", "N", "N", "Mo", "Mo", "Mo", "Mo", "Mo", "Mo", "Mo", "Mo", "Mo", "Mo", "N", "N", "N", "N", "N", "Mo", "Mo", "Mo", "Mo", "Mo", "Mo", "Mo", "Mo", "Mo", "Mo", "N", "N", "N", "N", "N", "Mo", "Mo", "Mo", "Mo", "Mo", "Mo", "Mo", "Mo", "Mo", "Mo", "N", "N", "N", "N", "N", "Mo", "Mo", "Mo", "Mo", "Mo", "Mo", "Mo", "Mo", "Mo", "Mo", "N", "N", "N", "N", "N", "Mo", "Mo", "Mo", "Mo", "Mo", "Cd", "Cd", "Cd", "Cd", "Cd", "Cd", "Cd", "Cd", "Cd", "Cd", "Cd", "Cd", "Cd", "Cd", "Cd", "Cd", "Cd", "Cd", "Cd", "Cd", "Cd", "Cd", "Cd", "Cd", "Cd", "Cd", "Cd", "Cd", "Cd", "Cd", "Cd", "Cd", "Cd", "Cd", "Cd", "Cd", "Cd", "Cd", "Cd", "Cd", "Cd", "Cd", "Cd", "Cd", "Cd", "Cd", "Cd", "Cd"], "positions_angstrom": [[-4.236, 8.496, 5.77], [-4.236, 12.744, 5.77], [-8.483, 12.744, 5.77], [0.012, 4.249, 5.77], [0.012, 8.496, 5.77], [-4.248, 10.618, 5.5], [-4.248, 14.866, 5.5], [-0.001, 2.123, 5.5], [-0.001, 6.371, 5.5], [-0.001, 10.618, 5.5], [-2.124, 10.621, 5.861], [-6.372, 10.621, 5.861], [2.124, 2.125, 5.861], [2.124, 6.373, 5.861], [-2.124, 6.373, 5.861], [-2.12, 8.494, 7.546], [-2.12, 12.741, 7.546], [-6.368, 12.741, 7.546], [2.127, 4.246, 7.546], [-2.12, 4.246, 7.546], [-4.248, 8.495, 7.765], [-4.248, 12.742, 7.765], [4.247, 4.247, 7.765], [-0.001, 4.247, 7.765], [-0.001, 8.495, 7.765], [-4.254, 10.619, 7.66], [-4.254, 14.867, 7.66], [-0.006, 2.124, 7.66], [-0.006, 6.371, 7.66], [-0.006, 10.619, 7.66], [-2.124, 10.619, 9.612], [-6.372, 10.619, 9.612], [2.124, 2.124, 9.612], [2.124, 6.372, 9.612], [-2.124, 6.372, 9.612], [-2.124, 8.496, 9.722], [-2.124, 12.743, 9.722], [-6.372, 12.743, 9.722], [2.124, 4.248, 9.722], [-2.124, 4.248, 9.722], [-4.248, 8.496, 9.832], [-4.248, 12.743, 9.832], [0.0, 0.0, 9.832], [0.0, 4.248, 9.832], [0.0, 8.496, 9.832], [-4.246, 10.635, 11.484], [-4.252, 14.847, 11.494], [-0.0, 2.123, 11.506], [0.002, 6.379, 11.489], [-4.243, 6.363, 11.478], [-2.119, 10.6, 11.704], [-6.377, 10.609, 11.711], [2.116, 2.115, 11.736], [2.128, 6.349, 11.742], [-2.116, 6.347, 11.717], [-2.119, 8.472, 11.788], [-2.139, 12.731, 11.782], [-6.359, 12.736, 11.792], [2.124, 4.236, 11.792], [-2.123, 4.218, 11.79], [-4.251, 8.482, 13.673], [-4.239, 12.731, 13.608], [4.233, 4.217, 13.734], [0.013, 4.249, 13.735], [0.011, 8.473, 13.637], [-4.244, 10.6, 13.554], [-4.255, 14.851, 13.578], [-0.005, 2.106, 13.597], [0.011, 6.352, 13.569], [-4.234, 6.351, 13.542], [-2.108, 10.585, 13.811], [-6.364, 10.602, 13.822], [2.12, 2.136, 13.874], [2.124, 6.341, 13.895], [-2.125, 6.329, 13.844], [-2.099, 8.492, 15.532], [-2.142, 12.712, 15.594], [-6.337, 12.686, 15.574], [2.114, 4.195, 15.625], [-2.143, 4.241, 15.592], [-4.212, 8.449, 15.73], [-4.243, 12.724, 15.633], [-8.516, 12.762, 15.807], [0.003, 4.204, 15.812], [-0.001, 8.48, 15.686], [-4.227, 10.548, 15.604], [-4.174, 14.908, 15.646], [0.047, 2.097, 15.664], [-0.065, 6.326, 15.648], [-0.044, 10.622, 15.604], [-2.38, 21.407, 18.686], [-4.484, 19.276, 18.735], [-1.907, 18.807, 17.73], [-3.862, 16.501, 18.533], [-1.926, 14.812, 17.694], [2.06, 14.786, 17.685], [-3.99, 12.724, 18.274], [-0.205, 12.672, 18.304], [2.677, 12.041, 18.353], [0.556, 9.893, 18.491], [-5.155, 22.039, 18.392], [-7.17, 19.86, 18.098], [-4.035, 20.947, 21.188], [-6.176, 18.829, 21.158], [-3.263, 18.066, 21.174], [-1.157, 20.173, 21.16], [-2.552, 15.244, 20.935], [0.236, 14.647, 20.495], [-0.463, 17.382, 21.116], [-1.895, 12.471, 21.085], [0.922, 11.794, 21.1], [3.005, 13.905, 21.046], [-6.886, 21.664, 21.158], [-4.748, 23.796, 21.074], [-2.343, 21.369, 23.833], [-4.467, 19.245, 23.833], [-1.635, 18.537, 23.833], [-3.759, 16.413, 23.833], [-0.927, 15.705, 23.833], [1.905, 14.997, 23.833], [-3.051, 13.581, 23.833], [-0.219, 12.873, 23.833], [2.613, 12.165, 23.833], [0.489, 10.041, 23.833], [-5.174, 22.077, 23.833], [-7.298, 19.953, 23.833], [-3.995, 20.897, 26.618], [-6.118, 18.773, 26.618], [-3.287, 18.065, 26.618], [-1.163, 20.189, 26.618], [-2.579, 15.233, 26.618], [0.253, 14.525, 26.618], [-0.455, 17.357, 26.618], [-1.871, 12.401, 26.618], [0.961, 11.693, 26.618], [3.085, 13.817, 26.618], [-6.826, 21.605, 26.618], [-4.702, 23.728, 26.618]]}, "work_of_adhesion_is_capped": "The calculated work to part is larger than the metal's own work of cohesion, so the work of adhesion is the latter. The work to part is the interface's, and a margin of under about 0.1 J/m² doesn't settle which would break first.", "notes_on_the_results": {"warnings": ["The first layer's atoms have moved sideways against one another by 0.5 Å in rms, so that layer has turned or rearranged under the rest of the film, and the results are for that structure. In PET-MAD this placing takes 1.36 J/m² to part, against a median of 1.35 for all 16."]}, "run_times": ["search of a film's placings with PET-MAD (138 atoms): 126 s on 16 vCPUs (AMD EPYC).", "r²SCAN+rVV10 relaxation of a slab, 5 runs (48 to 138 atoms): 100 to 948 s each on 16 vCPUs (AMD EPYC, Intel Xeon)."]}